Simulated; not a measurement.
{"material": "amorphous SiO₂/largely crystalline HfO₂ with an oxide layer of 75% Ge and 25% Sc", "family": "dipole layers between amorphous silica and largely crystalline hafnia", "design": {"dopant": "Ge", "codopant": "Sc", "share": 25}, "added_cations_1e14_per_cm2": {"Ge": 5.44, "Sc": 1.81}, "method": "Learned potentials made this structure. NEP89 quenched the two films, and PET-MAD relaxed them, and then, with every mass set to 25 u, melted the middle of the stack at 5000 K, held it at 3200 K for 4.5 ps, cooled it to 1400 K in 9 ps and then to 100 K, and relaxed it. r²SCAN at 500 eV (PAW, Γ point, dipole correction) then relaxed it for up to 12 steps, towards 0.12 eV/Å. Atoms tagged 0 stayed where the potentials put them, and those tagged 2 moved as one body. The undoped stacks' and crystalline oxides' values were calculated beforehand in the DFT code, with the same PAW files. A threshold shift is the vacuum step of a blank, which is the same stack with a layer of HfO₂, less this stack's.", "check_against_measurements": "This method missed its check: for six elements, differences between mean shifts were 0.32 V off, where 0.25 was allowed and predicting no change gives 0.44. That supports a large change's direction, and not its size. The other quantities are unchecked. No measured shift was compared for Ge. Measured with Sc alone, in other stacks: −0.05 V for a whole film of its oxide, with fixed charge taken out (Adachi et al., ECS Transactions 11(4), 157, 2007).", "limits": "There is no silicon channel, gate metal or fixed charge, and the layer was put at the interface by hand. The potentials have no explicit long-range electrostatics. PET-MAD's energies favour large dipoles more than r²SCAN's do, so it probably exaggerates differences between layers. The slab's free faces can set its gap. The melt's height is fixed by an assumed volume for each oxide, which the added thickness mostly repeats.", "note": "This is one small glass. Its step scatters from glass to glass by 0.6 to 1.2 V, depending on the layer, so only the mean of many is a prediction. A state's shares are as the DFT code divides it among the atoms, and another division would give other shares.", "zero_of_the_shifts": "The blank only adds HfO₂ to HfO₂, which should shift nothing, yet its vacuum step lies 0.26 ± 0.05 V from that of the stack with no layer, for an unknown cause. So the zero of these shifts is unsure by about that much, and those from the blank were mostly more negative than the measured ones. This layer's mean shift is negative from the blank and positive from the stack with no layer, so the calculation doesn't show which way it moves a threshold.", "threshold_shift_of_all_cells_V": {"mean": -0.176, "standard_error": 0.079, "cells": 125, "mean_from_the_stack_with_no_layer": 0.093}, "r2SCAN": {"vacuum_step_hafnia_less_silica_eV": -1.537, "slab_gap_eV": 3.585, "highest_filled_state_shares": {"O": 0.94, "Si": 0.02, "Hf": 0.0, "Ge": 0.01, "Sc": 0.03}, "lowest_empty_state_shares": {"O": 0.56, "Si": 0.01, "Hf": 0.18, "Ge": 0.23, "Sc": 0.01}, "threshold_shift_V": -0.359, "largest_force_left_eV_per_angstrom": 0.077, "dopants": {"Ge": {"effective_coordination_number": 4.43, "oxygen_bond_angstrom": 1.787, "share_of_its_oxygens_on_Si": 0.33, "share_of_its_oxygens_on_Hf": 0.67}, "Sc": {"effective_coordination_number": 4.89, "oxygen_bond_angstrom": 2.089, "share_of_its_oxygens_on_Si": 0.75, "share_of_its_oxygens_on_Hf": 0.5}}, "Si_O_Si_bridges": 40, "oxygens_on_one_Si": 17, "O_O_bonds": 0}, "structure_from_the_learned_potentials": {"cell_angstrom": [10.5, 10.5, 29.0], "elements": "O O O O Si Si O Si Si Si Si O O Si O O O O Si O O O Si O O O Si Si O Si Si Si Si O O O O Si O O O Si O Si O O O O Si O O O O O O Si Si O Si O O O O O Si O O O O Si O O Hf O O O O O O O O O O O O O O Hf O Hf O Hf O O Hf O O O O O Hf Hf O Hf O O O O O Hf O Hf Hf Hf O Hf O Hf O Hf O O O O O O Hf Hf Hf O Hf O O O Hf Hf Hf O O O O Hf Hf O Ge Ge O O O Ge O O O O O Ge O O O O O O Sc Ge Sc Ge O", "tags": "11100110101111110100100100100100010101110111101110000011010011101010010111211112112221122211221212112121222222211222121212121112221211212112111211111111111111111111111", "positions_angstrom": [[1.422, 5.106, 11.377], [3.227, 0.886, 17.927], [3.103, 6.513, 12.869], [1.158, 9.436, 7.292], [10.282, 9.322, 8.098], [7.872, 8.552, 13.5], [2.084, 4.38, 13.865], [3.871, 9.848, 6.606], [1.748, 5.627, 12.913], [7.702, 5.45, 6.557], [3.965, 0.167, 9.547], [4.736, 6.976, 11.018], [0.645, 6.843, 9.63], [8.619, 4.334, 14.077], [7.38, 9.156, 11.864], [2.807, 0.348, 10.68], [6.388, 6.367, 6.358], [0.349, 0.975, 11.543], [8.786, 3.986, 8.95], [4.925, 8.612, 6.436], [10.293, 4.404, 9.342], [4.45, 1.598, 8.927], [5.206, 7.167, 7.119], [5.696, 0.474, 12.696], [5.641, 7.363, 8.684], [8.546, 9.056, 5.518], [3.626, 7.682, 11.904], [4.771, 2.083, 7.414], [7.656, 3.997, 5.823], [1.064, 5.286, 9.791], [1.164, 9.407, 5.68], [3.706, 4.853, 8.014], [9.131, 0.048, 5.921], [4.838, 4.966, 9.217], [3.899, 6.18, 7.078], [7.99, 3.675, 10.349], [9.299, 10.493, 7.55], [7.514, 4.756, 11.477], [7.305, 7.084, 12.959], [0.219, 8.936, 18.599], [9.624, 7.906, 7.637], [6.493, 10.436, 11.321], [2.412, 8.206, 10.94], [7.81, 1.992, 15.435], [5.299, 10.042, 10.26], [0.422, 7.996, 5.272], [2.592, 1.808, 12.819], [7.035, 5.974, 10.52], [5.591, 6.278, 9.866], [3.931, 3.467, 7.182], [6.352, 2.299, 7.282], [4.395, 0.877, 6.371], [0.125, 0.099, 5.214], [2.744, 9.601, 5.421], [8.587, 0.595, 15.429], [1.835, 0.597, 12.008], [9.46, 7.758, 6.002], [7.694, 0.835, 10.775], [7.792, 2.586, 6.628], [8.871, 6.288, 5.781], [8.806, 4.791, 12.54], [6.255, 4.63, 12.583], [8.893, 7.736, 14.772], [8.246, 1.367, 5.639], [5.262, 9.779, 13.708], [8.867, 2.793, 7.839], [1.666, 9.87, 13.101], [2.251, 5.004, 8.713], [7.91, 5.144, 8.163], [0.829, 8.128, 10.567], [3.472, 9.816, 8.194], [0.102, 9.371, 9.68], [0.359, 8.583, 13.9], [5.687, 6.206, 19.504], [1.436, 9.458, 23.783], [2.601, 7.76, 18.144], [8.734, 5.045, 17.908], [9.157, 9.652, 13.395], [5.126, 6.64, 14.794], [6.678, 5.96, 23.786], [3.237, 5.821, 16.622], [5.174, 8.221, 17.672], [1.75, 7.708, 21.966], [9.493, 9.463, 23.733], [9.49, 5.967, 23.741], [0.423, 6.757, 16.992], [0.408, 5.994, 19.597], [5.53, 0.71, 23.354], [4.28, 4.217, 21.773], [8.122, 5.963, 22.264], [5.61, 9.364, 19.97], [4.169, 7.857, 19.586], [4.28, 0.71, 21.768], [7.006, 4.212, 21.97], [9.771, 4.26, 19.668], [7.005, 0.711, 21.97], [3.205, 5.958, 19.975], [4.236, 5.97, 23.731], [5.578, 2.396, 19.755], [0.266, 1.52, 17.324], [5.534, 4.212, 23.358], [4.384, 0.615, 19.702], [7.004, 7.712, 21.972], [4.665, 4.281, 19.669], [1.753, 0.71, 21.966], [9.532, 0.712, 21.78], [9.492, 2.461, 23.735], [6.679, 9.462, 23.786], [1.751, 4.214, 21.96], [2.868, 9.459, 22.25], [4.237, 9.463, 23.723], [1.864, 2.376, 18.554], [3.965, 7.499, 16.138], [0.288, 0.71, 23.361], [9.532, 4.214, 21.781], [5.53, 7.711, 23.358], [4.44, 10.183, 15.068], [0.288, 4.21, 23.362], [8.305, 5.939, 20.168], [0.286, 7.709, 23.364], [8.113, 2.79, 14.075], [1.434, 5.956, 23.784], [0.057, 9.482, 16.097], [1.435, 2.464, 23.777], [3.09, 2.218, 20.172], [2.2, 8.409, 15.665], [4.494, 1.138, 16.342], [2.871, 5.961, 22.253], [8.12, 9.462, 22.262], [4.238, 2.462, 23.722], [7.108, 2.288, 18.408], [6.679, 2.461, 23.782], [5.794, 0.563, 18.054], [8.607, 2.793, 16.669], [8.122, 2.461, 22.26], [9.604, 7.679, 19.663], [2.869, 2.463, 22.248], [6.606, 9.153, 14.379], [8.285, 2.79, 19.87], [9.533, 7.708, 21.78], [7.94, 7.431, 17.998], [1.998, 5.696, 18.166], [6.914, 9.267, 18.507], [4.28, 7.71, 21.77], [10.366, 3.148, 16.247], [6.323, 5.957, 13.791], [0.587, 2.282, 14.896], [8.285, 0.294, 18.001], [0.561, 2.831, 19.889], [1.14, 8.405, 17.143], [3.313, 2.442, 15.516], [0.702, 6.617, 13.633], [7.525, 5.233, 14.942], [6.316, 2.048, 16.046], [9.854, 4.579, 15.15], [9.614, 0.258, 16.836], [4.319, 8.775, 12.864], [3.108, 9.513, 20.132], [6.306, 4.228, 18.261], [8.221, 9.091, 20.059], [0.754, 4.002, 17.523], [3.175, 3.948, 18.369], [9.105, 6.372, 16.176], [2.164, 2.705, 14.221], [9.293, 10.299, 11.42], [7.25, 5.77, 18.68], [10.389, 8.296, 11.836]]}, "structure_after_r2SCAN": {"cell_angstrom": [10.5, 10.5, 29.0], "elements": "O O O O Si Si O Si Si Si Si O O Si O O O O Si O O O Si O O O Si Si O Si Si Si Si O O O O Si O O O Si O Si O O O O Si O O O O O O Si Si O Si O O O O O Si O O O O Si O O Hf O O O O O O O O O O O O O O Hf O Hf O Hf O O Hf O O O O O Hf Hf O Hf O O O O O Hf O Hf Hf Hf O Hf O Hf O Hf O O O O O O Hf Hf Hf O Hf O O O Hf Hf Hf O O O O Hf Hf O Ge Ge O O O Ge O O O O O Ge O O O O O O Sc Ge Sc Ge O", "tags": "11100110101111110100100100100100010101110111101110000011010011101010010111211112112221122211221212112121222222211222121212121112221211212112111211111111111111111111111", "positions_angstrom": [[1.4, 5.117, 11.339], [3.018, 0.604, 17.709], [2.825, 6.716, 12.883], [1.158, 9.436, 7.292], [10.282, 9.322, 8.098], [7.826, 8.443, 13.432], [2.178, 4.338, 13.741], [3.871, 9.848, 6.606], [1.635, 5.594, 12.894], [7.702, 5.45, 6.557], [3.97, 0.163, 9.528], [4.617, 6.735, 11.028], [0.624, 6.815, 9.522], [8.458, 4.212, 13.939], [7.357, 9.11, 11.811], [2.807, 0.316, 10.648], [6.388, 6.367, 6.358], [0.344, 0.904, 11.541], [8.786, 3.986, 8.95], [4.925, 8.612, 6.436], [10.285, 4.366, 9.367], [4.45, 1.598, 8.927], [5.206, 7.167, 7.119], [5.71, 0.436, 12.665], [5.641, 7.363, 8.684], [8.546, 9.056, 5.518], [3.559, 7.646, 11.796], [4.771, 2.083, 7.414], [7.656, 3.997, 5.823], [1.049, 5.275, 9.756], [1.164, 9.407, 5.68], [3.706, 4.853, 8.014], [9.131, 0.048, 5.921], [4.876, 4.922, 9.162], [3.899, 6.18, 7.078], [7.918, 3.618, 10.28], [9.299, 10.493, 7.55], [7.436, 4.703, 11.38], [7.194, 7.015, 12.849], [0.059, 8.719, 18.482], [9.624, 7.906, 7.637], [6.498, 10.41, 11.278], [2.46, 8.192, 10.724], [7.613, 1.843, 15.213], [5.316, 10.035, 10.212], [0.422, 7.996, 5.272], [2.603, 1.72, 12.779], [7.023, 5.969, 10.464], [5.567, 6.243, 9.835], [3.931, 3.467, 7.182], [6.352, 2.299, 7.282], [4.395, 0.877, 6.371], [0.125, 0.099, 5.214], [2.744, 9.601, 5.421], [8.423, 0.464, 15.176], [1.836, 0.508, 11.976], [9.46, 7.758, 6.002], [7.72, 0.794, 10.751], [7.792, 2.586, 6.628], [8.871, 6.288, 5.781], [8.708, 4.74, 12.444], [6.147, 4.542, 12.43], [8.753, 7.613, 14.684], [8.246, 1.367, 5.639], [5.236, 9.686, 13.593], [8.867, 2.793, 7.839], [1.691, 9.742, 13.018], [2.251, 5.004, 8.713], [7.91, 5.144, 8.163], [0.86, 8.078, 10.469], [3.472, 9.816, 8.194], [0.096, 9.349, 9.676], [0.37, 8.422, 13.813], [5.491, 5.956, 19.262], [1.22, 9.192, 23.539], [2.428, 7.546, 17.929], [8.578, 4.81, 17.705], [9.169, 9.479, 13.304], [4.965, 6.52, 14.59], [6.463, 5.694, 23.542], [3.056, 5.628, 16.405], [4.984, 7.981, 17.445], [1.535, 7.442, 21.722], [9.278, 9.197, 23.49], [9.274, 5.701, 23.497], [0.23, 6.59, 16.867], [0.221, 5.729, 19.411], [5.315, 0.444, 23.111], [4.065, 3.952, 21.529], [7.907, 5.698, 22.02], [5.419, 9.124, 19.723], [3.992, 7.607, 19.357], [4.065, 0.444, 21.524], [6.791, 3.946, 21.726], [9.586, 4.001, 19.442], [6.79, 0.446, 21.726], [3.011, 5.717, 19.748], [4.021, 5.704, 23.487], [5.371, 2.159, 19.512], [0.079, 1.341, 17.033], [5.319, 3.946, 23.114], [4.17, 0.36, 19.467], [6.789, 7.446, 21.729], [4.483, 4.046, 19.439], [1.538, 0.444, 21.722], [9.317, 0.446, 21.536], [9.277, 2.196, 23.491], [6.464, 9.196, 23.542], [1.536, 3.948, 21.716], [2.653, 9.194, 22.006], [4.022, 9.197, 23.479], [1.696, 2.143, 18.283], [3.761, 7.316, 15.922], [0.072, 0.444, 23.117], [9.316, 3.948, 21.537], [5.315, 7.445, 23.115], [4.297, 9.998, 14.899], [0.073, 3.945, 23.118], [8.09, 5.689, 19.938], [0.07, 7.443, 23.12], [7.922, 2.682, 13.882], [1.219, 5.691, 23.54], [-0.112, 9.306, 15.958], [1.22, 2.198, 23.533], [2.878, 1.958, 19.926], [1.986, 8.237, 15.489], [4.304, 0.95, 16.164], [2.656, 5.696, 22.009], [7.905, 9.196, 22.018], [4.022, 2.197, 23.478], [6.911, 2.052, 18.185], [6.464, 2.196, 23.538], [5.592, 0.335, 17.82], [8.414, 2.605, 16.466], [7.907, 2.196, 22.017], [9.426, 7.412, 19.439], [2.654, 2.197, 22.004], [6.55, 9.059, 14.307], [8.08, 2.537, 19.646], [9.318, 7.443, 21.536], [7.717, 7.174, 17.736], [1.814, 5.473, 17.946], [6.724, 9.023, 18.26], [4.064, 7.444, 21.526], [10.184, 2.966, 16.035], [6.203, 5.869, 13.63], [0.448, 2.231, 14.624], [8.086, 0.074, 17.759], [0.361, 2.562, 19.602], [0.955, 8.23, 17.011], [3.085, 2.315, 15.501], [0.491, 6.396, 13.68], [7.355, 5.107, 14.798], [6.12, 1.852, 15.817], [9.675, 4.418, 15.016], [9.403, 0.088, 16.592], [4.371, 8.73, 12.641], [2.916, 9.251, 19.899], [6.125, 3.988, 18.02], [8.015, 8.81, 19.803], [0.609, 3.806, 17.288], [3.0, 3.724, 18.15], [8.934, 6.206, 16.015], [2.075, 2.661, 14.112], [9.296, 10.229, 11.379], [7.066, 5.524, 18.438], [10.48, 8.122, 11.781]]}, "run_times": ["melt and quench of 2 cells with the learned potential PET-MAD, 64 runs (167 atoms): 2,068 to 11,118 s each on 4 vCPUs (AMD EPYC, Intel Xeon).", "r²SCAN relaxation, 128 runs (167 atoms): 99 to 1,210 s each on 16 vCPUs (AMD EPYC, Intel Xeon).", "HSE06 single point, 4 runs (167 atoms): 429 to 736 s each on 16 vCPUs (AMD EPYC)."]}